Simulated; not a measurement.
{"step": "Rh(CH2CHCH2)(CO)* → Rh(CO)* + CH2CHCH2*", "face": "RhAl(110)", "about": "Part of a network of reactions for the thermal atomic layer deposition of RhAl on itself. The slab was cut from the crystal at rev-vdW-DF2's lattice (a = 2.990 Å), and is 6.4 Å thick, with its lowest 50% of atoms held and Al and Rh outermost. In rev-vdW-DF2 it had the lowest surface energy of 8 endings of 5 low-index faces that aren't polar, each in its smallest cell, at chemical potentials midway between those of the film's equilibria with its two neighbouring solids. In rev-vdW-DF2's tests of this slab with Cl, CO and an adatom, a finer k-mesh than the energies' moved an energy of adsorption by up to 0.04 eV (2.3%), a wider cell (where the site was the same) by 0.009 eV (0.5%), and more held layers by 0.06 eV (3.7%), where the percentages are of those energies' mean size.", "method": "Plane-wave PAW DFT in our DFT code. rev-vdW-DF2 made the structures and vibrations, from starts that learned potentials proposed, and r²SCAN+rVV10, optB88-vdW and RPBE are single points on those structures. optB88-vdW is close kin to rev-vdW-DF2, so their agreement shows little, and RPBE has no dispersion, so it binds large fragments too weakly. A star marks what is adsorbed. Each fragment is alone in its cell on a clean face, where a film that grows is crowded and rough. Energies are electronic, with no zero-point energy unless they say so. The slab is Al32Rh32, with its lowest 32 atoms held, in a cell of 1.01 nm² by 25 Å, with a dipole correction. Its k-mesh is 2×2 shifted for structures and 3×3 for energies, which are extrapolated from a Gaussian smearing of 0.2 eV. Each energy had a search for lower electronic states. rev-vdW-DF2's also tested for a magnet, and the other methods have spin only where it found one. Wavenumbers are with the slab held still, so by the reduced mass the stretch of a bond to one of its atoms is too low, by up to about half where that atom is much the lighter. Reactants and products are each at their lowest found, and apart, from runs that aren't among those timed here. Atoms count as bonded within 1.22 times the sum of their covalent radii plus 0.1 Å, and hollows of different stacking aren't told apart.", "search": "The learned potential PET-MAD began 32 scans, and refined the lowest, which it also tried at 24 other places. Another learned potential climbed from 32 copies of the lowest tops. DFT tried 2 of the lowest paths, and a lower one may exist. Moves between sites and conformers are taken to be faster than the step. One calculator jumped between all these structures, which is the likely cause of any warning on its trajectory's energy.", "known_errors": ["Against 15 barriers of small molecules on Ru, Rh, Ir and NiAl, derived from measurements (three are those of functionals that match molecular beams, one of them RPBE), the mean absolute error was 0.41 eV (46% of the mean size) in rev-vdW-DF2, 0.50 (55%) in r²SCAN+rVV10, 0.35 (39%) in optB88-vdW and 0.16 (18%) in RPBE. On average rev-vdW-DF2 put the 7 from the gas 0.56 eV (77%) too low, the 5 splittings on the surface 0.29 eV (31%) too low and the 3 recombinations 0.28 eV (22%) too high. In rev-vdW-DF2, 29 differences between them of over 0.2 eV (0.87 on average) were 58% off, and 86% had the right sign. So rev-vdW-DF2 missed our pass mark (0.2 eV and 25%, with differences under 50% off and 85% right in sign). RPBE met it. Trends between faces are barely tested. No measured case had a halogen, a precursor or a large ligand, or was on Mo or a silicide.", "In all 26 whole reactions that were checked against tabulated enthalpies (of metal halides, carbonyls and RuO₄), all four methods put the way from the gaseous precursor to the film too far uphill, by a mean 1.6 to 1.9 eV a molecule (47% to 57% of the mean size). Their spread doesn't show this error, and how it's shared among the steps is unknown.", "A random 162 steps were searched again on PET-MAD alone, about three times as hard and from another seed. In rev-vdW-DF2 its top was over 0.1 eV lower (about 14% of a typical barrier) in 24, and that much higher in 11. Only 10 of the lower ones were converged saddles that lead to the products, and those were at most 0.5 eV lower.", "As a test of the program alone, VASP made r²SCAN+rVV10 single points on the same structures for 1099 steps of smaller fragments without spin. Its barriers differed from our DFT code's by a mean 0.004 eV (0.6% of their mean size), and by at most 0.03."], "outcome": "The top is a saddle that was converged on DFT's forces, with a negative curvature along its mode. DFT relaxations from its two sides gave the structures before and after it. Those could stop at 0.05 eV/Å, so either may be a shelf and no true minimum.", "top_above_the_reactants_eV": {"rev-vdW-DF2": 1.0, "r²SCAN+rVV10": 0.99, "optB88-vdW": 1.06, "RPBE": 1.29, "range": "0.30 eV, 28% of their mean size (0.07 eV without RPBE)"}, "reaction_energy_eV": {"rev-vdW-DF2": 0.48, "r²SCAN+rVV10": 0.51, "optB88-vdW": 0.47, "RPBE": 0.53, "range": "0.06 eV, 12% of their mean size (0.04 eV without RPBE)", "signs": "agree"}, "rates": {"about": "By transition-state theory, at kT/h over the highest in free energy of the top and the two sides, with no tunnelling, diffusion or count of equivalent paths. Where two fragments meet, a constant is per site, and is to be multiplied by both coverages. The adsorbate's atoms vibrate harmonically on a rigid slab, with imaginary modes and those under 50 cm⁻¹ raised to that, which understates the entropy of what is loosely bound.", "°C": [200, 300, 400], "forward": {"rev-vdW-DF2_zero_point_change_to_the_top_eV": -0.07, "rev-vdW-DF2_prefactor_over_the_top_at_300_°C_per_s": "1.8e+12", "log10_rate_constant_per_s": {"rev-vdW-DF2": [2.3, 4.1, 5.3], "r²SCAN+rVV10": [2.4, 4.2, 5.4], "optB88-vdW": [1.7, 3.6, 4.9], "RPBE": [-0.7, 1.6, 3.2], "range": [3.1, 2.6, 2.2], "range_without_RPBE": [0.7, 0.6, 0.5]}}, "backward": {"rev-vdW-DF2_zero_point_change_to_the_top_eV": -0.05, "rev-vdW-DF2_prefactor_over_the_top_at_300_°C_per_s": "1.0e+12", "log10_rate_constant_per_s": {"rev-vdW-DF2": [6.9, 7.8, 8.5], "r²SCAN+rVV10": [7.4, 8.2, 8.8], "optB88-vdW": [6.3, 7.3, 8.0], "RPBE": [4.5, 5.8, 6.7], "range": [2.9, 2.4, 2.1], "range_without_RPBE": [1.1, 0.9, 0.8]}}}, "in_rev-vdW-DF2": {"apart": {"Rh(CH2CHCH2)(CO)*": "Rh to 2 Al and 2 Rh; C to 1 Rh", "Rh(CO)*": "Rh to 2 Al and 2 Rh", "CH2CHCH2*": "C to 1 Rh (×3)"}, "along_the_path": {"before": {"eV_against_the_top_on_the_structures_mesh": -0.8, "parting_Rh1–C7_Å": 2.11, "bonded": "Rh to 2 Al and 2 Rh; C to 1 Rh (×3)"}, "top": {"eV_against_the_top_on_the_structures_mesh": 0.0, "parting_Rh1–C7_Å": 3.56, "bonded": "Rh to 2 Al and 2 Rh; C to 1 Al and 1 Rh (×2); C to 1 Rh (×2)"}, "after": {"eV_against_the_top_on_the_structures_mesh": -0.59, "parting_Rh1–C7_Å": 4.08, "bonded": "Rh to 2 Al and 2 Rh; C to 1 Rh (×4)"}}, "at_the_top": {"bonds_to_the_slab_Å": {"Rh1–Al(s)": [2.36, 2.38], "Rh1–Rh(s)": [2.67, 2.98], "C2–Rh(s)": [2.44], "C2–Al(s)": [2.5], "C5–Rh(s)": [2.15], "C7–Rh(s)": [2.5], "C7–Al(s)": [2.52], "C10–Rh(s)": [2.09]}, "own_bonds_Å": {"C2–C5": 1.44, "C5–C7": 1.44, "Rh1–C10": 1.94, "C10–O11": 1.18}, "bader_charge_e": -1.51, "bader_charges_e": {"Rh1": -0.79, "C2": -0.28, "C5": -0.07, "C7": -0.27, "C10": 0.8, "O11": -1.12}, "work_function_eV": {"clean": 5.05, "with_it": 4.57}, "d_band_centre_of_the_bonded_atoms_when_clean_eV": -1.61, "largest_move_of_a_slab_atom_Å": 0.17, "wavenumbers_cm-1": "96i 51 98 116 123 150 172 201 204 238 266 393 415 460 504 634 681 849 867 935 952 976 1150 1178 1338 1396 1408 1782 2920 2950 3012 3036 3049", "structure_Å": "Rh1 0.00 0.00 1.70; C2 0.01 -5.25 1.93; H3 -0.94 -5.68 2.28; H4 0.87 -5.89 2.20; C5 0.19 -3.84 2.10; H6 -0.63 -3.24 2.50; C7 1.49 -3.23 1.98; H8 2.35 -3.87 2.20; H9 1.61 -2.21 2.38; C10 -1.53 1.15 2.02; O11 -2.08 1.64 2.94; Al(s) 1.12 1.13 -0.05; Al(s) -0.76 -1.40 -0.08; Rh(s) 1.90 -1.43 -0.10; Rh(s) -1.65 1.13 -0.07; Al(s) 1.06 -6.26 -0.10; Rh(s) 0.16 -3.84 -0.05; Al(s) 2.84 -3.82 -0.06"}}, "run_times": ["a search for a fragment's poses with the learned potential PET-MAD (75 atoms): 526 s on 16 vCPUs (Intel Xeon).", "a search for a step's saddles with the learned potential PET-MAD (75 atoms): 1,277 s on 16 vCPUs (Intel Xeon).", "rev-vdW-DF2 search for a saddle and its ends in our DFT code, with the learned potential PET-MAD choosing the steps, 2 runs (75 atoms): 637 to 1,370 s each on 16 vCPUs (Intel Xeon).", "rev-vdW-DF2 relaxation of a slab in our DFT code (64 atoms): 21 s on 16 vCPUs (AMD EPYC).", "rev-vdW-DF2 single point on a slab in our DFT code, with a search for lower electronic states, 3 runs (64 to 75 atoms): 12 to 222 s each on 16 vCPUs (AMD EPYC).", "r²SCAN+rVV10 single point on a slab in our DFT code, with a search for lower electronic states, 2 runs (64 to 75 atoms): 72 to 105 s each on 16 vCPUs (AMD EPYC).", "optB88-vdW single point on a slab in our DFT code, with a search for lower electronic states, 2 runs (64 to 75 atoms): 21 to 31 s each on 16 vCPUs (AMD EPYC).", "RPBE single point on a slab in our DFT code, with a search for lower electronic states, 2 runs (64 to 75 atoms): 18 to 43 s each on 16 vCPUs (AMD EPYC, Intel Xeon).", "searches for saddles and their ends with a learned potential, and not DFT (75 atoms): 21 s on one shared H100.", "rev-vdW-DF2 force constants of an adsorbate by finite differences in our DFT code, 2 runs (75 atoms): 459 to 910 s each on 16 vCPUs (Intel Xeon)."]}